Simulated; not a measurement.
{"formula": "CsTlGeOSe2", "space_group": "C2/m", "property": "relaxed structure and formation energy", "method": {"name": "r²SCAN+rVV10", "program": "our DFT code"}, "notes": ["The values with spin–orbit coupling rest on a further run, with no atom moved. All the others leave it out. In our tests on six compounds, our DFT code and VASP differed by 0.01 eV per atom on average in the coupling's effect on the formation energy.", "The hull is built from a list of measured and predicted phases of these elements, in the same method. Most of those were relaxed by a learned potential and then loosely by DFT, which in a few left the potential's cell as it was.", "Without spin–orbit coupling, which lowers free atoms of Tl, Pb, Bi and Po, the cohesive energy is too high.", "A label such as Se1 counts that element's sites, in the structure's order.", "Our list of phases has no other structure of this formula, so none was compared.", "The gap in r²SCAN+rVV10 is typically 20 to 30% too narrow, by our tests.", "With spin–orbit coupling a gap in r²SCAN+rVV10 is usually too narrow, so it needn't be nearer the real one than the gap without."], "structure": {"cell": {"a": 13.534, "b": 6.807, "c": 10.24, "beta": 131.32}, "sites": [["Cs", "4i", 0.104, 0, 0.8849], ["Tl", "4i", 0.2737, 0, 0.3779], ["Ge", "4i", 0.43, 0, 0.8292], ["O", "4g", 0, 0.3139, 0], ["Se", "4i", 0.2048, 0, 0.6217], ["Se", "4i", 0.462, 0, 0.2744]], "relaxed_in": "r²SCAN+rVV10", "before_relaxation": {"source": "a calculated one from the Open Quantum Materials Database", "space_group": "P-1", "cell": {"a": 6.956, "b": 7.593, "c": 8.544, "alpha": 80.5, "beta": 68.38, "gamma": 64.34}, "sites": [["Cs", "2i", 0.2163, 0.1742, 0.369], ["Tl", "2i", 0.1271, 0.6851, 0.1069], ["Ge", "2i", 0.3976, 0.5362, 0.6661], ["O", "2i", 0.3148, 0.5103, 0.4897], ["Se", "2i", 0.2149, 0.8594, 0.7586], ["Se", "2i", 0.385, 0.3016, 0.8768]]}}, "values": {"formation_energy_eV_per_atom": -1.091, "energy_above_hull_meV_per_atom": 27, "cohesive_energy_eV_per_atom": 3.66, "band_gap_eV": 2.39, "gap_is_direct": false, "least_direct_gap_eV": 2.42, "density_g_per_cm3": 5.47, "volume_Å3_per_atom": 29.52, "magnetic_order": "none", "formation_energy_with_spin_orbit_eV_per_atom": -1.07, "band_gap_with_spin_orbit_eV": 2.29, "least_direct_gap_with_spin_orbit_eV": 2.32, "dimensions_of_bonding": 3, "is_polar": false, "nearest_neighbours_Å": {"Ge–O": 1.84, "Ge–Se": 2.29, "Tl–Se": 2.94, "Cs–O": 3.18}, "neighbours": {"Cs": "2 O at 3.18 Å (84° apart), 5 Se at 3.62 to 3.97 Å, 2 Tl at 3.90 and 3.93 Å and 2 Ge at 3.96 Å", "Tl": "5 Se at 2.94 to 3.42 Å", "Ge": "2 O at 1.84 Å (87° apart) and 2 Se at 2.29 and 2.31 Å [GeO₂Se₂ tetrahedron, angles 87 to 116°]", "O": "2 Ge at 1.84 Å (93° apart) and 2 Cs at 3.18 Å", "Se1": "1 Ge at 2.29 Å, 3 Tl (1 at 3.19 and 2 at 3.42 Å) and 2 Cs at 3.74 and 3.97 Å", "Se2": "1 Ge at 2.31 Å, 2 Tl at 2.94 and 3.34 Å and 3 Cs (2 at 3.62 and 1 at 3.72 Å)"}, "shortest_distances_of_other_pairs_Å": {"Ge–Ge": 2.66, "Tl–Ge": 3.6, "Tl–O": 3.79}, "lowest_mixture_of_other_formulas": [{"formula": "Cs2GeSe3", "space_group": "C2/m", "share_of_atoms": 0.5, "formation_energy_eV_per_atom": -1.071, "structure_is_from": "the Materials Project"}, {"formula": "GeO2", "space_group": "P4_2/mnm", "share_of_atoms": 0.25, "formation_energy_eV_per_atom": -1.903, "structure_is_from": "the Materials Project"}, {"formula": "Tl2Se", "space_group": "P3", "share_of_atoms": 0.25, "formation_energy_eV_per_atom": -0.424, "structure_is_by_analogy": true}], "energy_above_that_mixture_meV_per_atom": 27}, "notes_on_the_results": {"notes": ["DFT reaches this structure both by itself and after a learned potential has taken the relaxation's first steps. No distortion of lower symmetry was looked for, except any that an order of spins or orbitals brings, so the crystal may be unstable against one.", "The crystal's relaxation began in space group P-1 with 12 atoms in the primitive cell, and ended within 0.03 Å of the higher symmetry of space group C2/m.", "Through its 5 Se, Tl shares edges with 3 Tl and 1 Ge, and corners with 2 Tl (Tl–Se–Tl 170°) and 3 Ge. Through its 2 O and 2 Se, Ge shares edges with 1 Tl and 1 Ge, and corners with 3 Tl. That count leaves out Cs.", "The formation energy is relative to bcc Cs, hcp Tl, diamond Ge, O₂ molecules and trigonal Se.", "No moments survive from a start with parallel spins.", "The band gap is indirect, from the zone-boundary point k = (0.5, 0.5, 0) to a point near k = (0.01, 0.57, −0.01). The least direct gap lies at a point near k = (0, 0.55, 0). Here k is in the reciprocal axes of the conventional cell."], "on_the_method": {"known_error": "On compounds with a large volume per atom in our tests, it missed measured formation enthalpies by 0.06 eV per atom and volumes by 1.7% on average. Its competing phases and elements may have used any of our builds. Put on one zero, their energies agreed within 0.13 meV per atom in nine of ten, but about one magnetic run in fifty ended in another state."}}, "run_times": {"relaxation_and_ground_state": ["The learned potential PET-MAD, first guess at the structure, which DFT may not use (12 atoms): 13 s on 4 vCPUs (AMD EPYC).", "Our DFT code, r²SCAN+rVV10 single point, 2 runs (12 atoms, 36 k-points, spin-polarised): 13 to 14 s each on 16 vCPUs (Intel Xeon).", "Our DFT code, r²SCAN+rVV10 single point (12 atoms, 18 k-points): 13 s on 4 vCPUs (Intel Xeon).", "Our DFT code, r²SCAN+rVV10 relaxation, 3 runs (12 atoms): from 10 s (18 k-points, 6 steps) to 23 s (120 k-points, 2 steps) on 16 vCPUs (Intel Xeon), summing to 53 s.", "Our DFT code, r²SCAN+rVV10 single point with band energies, 3 runs (12 atoms, 36 k-points): from 6 s (bands at 15 k-points) to 40 s (bands at 118 k-points) on 16 vCPUs (Intel Xeon), summing to 71 s.", "Our DFT code, r²SCAN+rVV10+SOC single point with band energies, 2 runs (12 atoms, 18 k-points): 12 s (with a search for the band edges over many further k-points) and 22 s (bands at 15 k-points) on 16 vCPUs (Intel Xeon).", "Together these used 51 vCPU-minutes."]}}